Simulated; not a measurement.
{"formula": "Mn2Sn3O8", "space_group": "C2/m", "property": "refractive index and optical absorption", "method": {"name": "r²SCAN+U by independent particles, moved to HSE06's gap, without excitons, local fields, phonons or spin–orbit coupling", "program": "dft", "known_error": "We have no test on magnets, and in our tests on 54 other crystals with direct gaps over 1.2 eV, it missed the refractive index measured below the gap by 3% on average."}, "notes": ["In a magnet one shift for all transitions is crude, and those within an ion's own shell, which colour many such crystals, are missing.", "The onsets share the error of HSE06's gap. In our tests on eight chalcogenides of divalent manganese, HSE06 missed the measured gap by 0.3 eV on average, and was about 1 eV too narrow in the one oxide.", "The remaining notes are on the crystal's structure and ground state.", "In our tests on oxides of divalent Mn or Ni, the gap in r²SCAN with a U was mostly too narrow, by up to 1.8 eV.", "r²SCAN+U can choose the wrong magnetic order, or give one to a crystal that really has none."], "structure": {"cell": {"a": 10.344, "b": 6.214, "c": 5.384, "beta": 102.25}, "sites": [["Mn", "4i", 0.2951, 0, 0.9089], ["Sn", "2a", 0, 0, 0], ["Sn", "4h", 0, 0.257, 0.5], ["O", "4i", 0.1016, 0, 0.3716], ["O", "4i", 0.3953, 0, 0.6162], ["O", "8j", 0.1187, 0.2252, 0.8676]], "relaxed_in": "r²SCAN+U (U = 1.7 eV on Mn)", "starting_structure": "a calculated one from the Alexandria database"}, "values": {"refractive_index_at_long_wavelengths": 1.9, "electronic_permittivity": 3.62, "refractive_index_at_589_nm": 1.95, "refractive_index_at_589_nm_by_polarisation": {"nearly perpendicular to the bc plane": 1.91, "at 9° from c": 1.96, "along b": 1.97}, "birefringence_at_long_wavelengths": 0.052, "birefringence_at_589_nm": 0.054, "abbe_number": null, "onset_of_direct_absorption_at_1_per_μm_eV": 3.22, "onset_above_band_gap_eV": 1.09, "onset_of_direct_absorption_at_10_per_μm_eV": 5.07, "direct_absorption_at_589_nm_per_μm": 0, "efficiency_of_an_ideal_solar_cell_0.5_μm_thick_by_direct_absorption_percent": 3.5}, "ground_state": {"method": "r²SCAN+U", "program": "dft", "energy_above_hull_meV_per_atom": 57, "magnetic_order": "antiferromagnetic"}, "notes_on_the_results": {"notes": ["Every transition is moved up by 0.94 eV, which makes the least direct gap 2.13 eV, as in HSE06. That is also its band gap.", "The transition across r²SCAN+U's least direct gap is forbidden or nearly so: its Kane energy 2|p|²/m is under 0.01 eV. The first transition at that point whose mean Kane energy is 1 eV or more lies 2.12 eV higher.", "Direct absorption that is under 1 per μm, but can still matter in a thick piece, begins at the least direct gap of 2.13 eV.", "Some polarisation reaches 1 per μm at 3.12 eV, and at 3.36 eV all of them do, a spread of 0.25 eV. The first polarisation lies at 26° from c and the last at 28° from a, 79° apart.", "The mean index rises by 0.0368 from 656 to 486 nm, for an Abbe number of 25.7, which doesn't count, since the crystal absorbs at or near those wavelengths.", "Sunlight (AM1.5G) offers 11.9 mA/cm² above the band gap of 2.13 eV, of which a film 500 nm thick on a mirror, with no reflection at its front, absorbs 2.1. With only the radiative loss of a perfect absorber with that gap, a film's efficiency would be 3.5%."]}, "run_times": {"this_property": ["HSE06 single point (26 atoms, 24 k-points, spin-polarised): 21 s on 16 vCPUs (AMD EPYC).", "r²SCAN+U single point with independent-particle optics, 2 runs (26 atoms, 108 k-points, spin-polarised): 33 s (1 k-point for the optics, 53 empty bands) and 25 min (95 empty bands) on 16 vCPUs (AMD EPYC).", "Together these used 6.9 vCPU-hours."]}}